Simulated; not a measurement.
{"material": "amorphous Ga₀.₆Y₀.₄O₁.₂₉N₀.₁₄ on 4H-SiC", "family": "amorphous insulators on GaN and silicon carbide", "design": {"channel": "4H-SiC", "host": "Ga", "guest": "Y", "share": 0.4, "nitrogen": 0.1}, "what": "one cell of amorphous Ga₀.₆Y₀.₄O₁.₂₉N₀.₁₄", "formula": "Ga28Y19N7O60", "method": "Quenched from the melt with the learned potential PET-MAD, which also gave the vibrations, and relaxed with its cell in r²SCAN (our DFT code). The gap with vibrations is from one snapshot, so its difference from the gap at rest is noisy. A gap is at Γ. It passes over one filled level for every 20 anions, and up to as many empty ones that are spread over fewer than ten atoms. The optical permittivity is from r²SCAN in VASP.", "check_against_measurements": {"summary": "Barriers for holes were compared with 18 photoemission values from three groups, mostly of simple oxides on GaN. A change of insulator within one group's values was 0.63 eV off, against 1.03 eV for predicting no change, but among the metal oxides alone it was hardly better than predicting no change. Barriers for electrons failed the same check (1.6 eV off, no better than no change), and oxynitrides, the interface's own dipole and the other properties are unchecked.", "properties": {"barrier for holes": {"bar": "missed, with an error in a change of 0.63 eV, where 0.5 was allowed and predicting no change gives 1.03", "least_change_taken_as_resolved": "0.65 eV"}}, "failed": {"barrier for electrons": "an error in a change of 1.63 eV, against a bar of 0.50 and 1.60 for predicting no change"}}, "known_limit": "Against 12 measured cases on GaN and SiC, ten of this method's conduction edges were within about 0.8 eV, as often high as low. MgO's was about 3 eV too low, and that of an oxide of Al and Ti 1.5 eV too high. So a change in the barrier for electrons between insulators was no better than predicting none.", "caveats": ["By our own rule, a cell is partly crystallised if its cations' strongest Bragg peak is over half a perfect crystal's. Glassy ones have 0.15 to 0.4 of it, and some lie between.", "The hybrid's gaps of these glasses can miss those of real films by about 2 eV either way. Silica's is 9.9 eV against a measured 8.9 (Afanas'ev and Stesmans, 2000), and MgO's barriers on GaN are 2.3 eV for holes and 0.1 for electrons, against a measured 1.2 and 2.8 (Supardan and colleagues, 2019)."], "quench_ps": 14.4, "partly_crystallised": false, "density_g_cm3": 4.919, "optical_permittivity_zz": 3.633, "gap_ev": {"r2scan": 3.038, "hse06": 4.029, "dielectric_dependent_pbe0": 4.994, "dielectric_dependent_pbe0_with_vibrations": 4.868}, "cations": {"Ga": {"anions_around": 4.25, "median_bond_angstrom": 1.898}, "Y": {"anions_around": 6.421, "median_bond_angstrom": 2.312}}, "largest_force_left_ev_angstrom": 0.053, "structure_from_learned_potential": {"lattice_angstrom": [[11.676, 0.0, 0.0], [0.0, 11.676, 0.0], [0.0, 0.0, 11.676]], "sites_fractional": [["O", 0.2342, 0.263, 0.9895], ["O", 0.5063, 0.5166, 0.8001], ["O", 0.9261, 0.4942, 0.7184], ["Ga", 0.8963, 0.3318, 0.0912], ["O", 0.6596, 0.1288, 0.0678], ["Y", 0.0378, 0.6378, 0.6137], ["Ga", 0.6541, 0.0005, 0.9778], ["O", 0.0417, 0.3733, 0.1478], ["Y", 0.378, 0.3852, 0.015], ["Y", 0.7555, 0.7356, 0.8901], ["Y", 0.8704, 0.4125, 0.3762], ["O", 0.7197, 0.8866, 0.5312], ["N", 0.3485, 0.9943, 0.6251], ["O", 0.876, 0.5697, 0.5115], ["O", 0.3231, 0.4867, 0.6276], ["Y", 0.3788, 0.312, 0.3109], ["Ga", 0.3295, 0.8434, 0.5728], ["Y", 0.6403, 0.422, 0.9028], ["O", 0.8783, 0.1909, 0.0181], ["Y", 0.928, 0.9946, 0.9773], ["O", 0.0375, 0.9107, 0.8361], ["Ga", 0.4548, 0.0331, 0.5104], ["Ga", 0.1431, 0.343, 0.4769], ["Ga", 0.5111, 0.1737, 0.0484], ["O", 0.1334, 0.0523, 0.0265], ["O", 0.2634, 0.9058, 0.2066], ["O", 0.3963, 0.0988, 0.3734], ["O", 0.7139, 0.2758, 0.8011], ["Ga", 0.976, 0.1119, 0.4794], ["O", 0.0215, 0.2797, 0.3921], ["N", 0.2012, 0.7568, 0.5217], ["O", 0.3082, 0.5327, 0.9093], ["Ga", 0.0195, 0.3607, 0.687], ["O", 0.7575, 0.7325, 0.3385], ["N", 0.6371, 0.5977, 0.5866], ["O", 0.8265, 0.4224, 0.9817], ["Y", 0.7868, 0.1269, 0.2219], ["O", 0.8821, 0.0888, 0.8132], ["Ga", 0.8482, 0.231, 0.867], ["N", 0.223, 0.1931, 0.2441], ["O", 0.9575, 0.5741, 0.2877], ["Ga", 0.2476, 0.5083, 0.7662], ["O", 0.5275, 0.5144, 0.0344], ["O", 0.5099, 0.2739, 0.9226], ["O", 0.4652, 0.2744, 0.1568], ["Y", 0.9432, 0.6963, 0.1279], ["Ga", 0.2699, 0.1288, 0.6591], ["Ga", 0.531, 0.6388, 0.7014], ["Ga", 0.7001, 0.0297, 0.4611], ["O", 0.3931, 0.0633, 0.0657], ["O", 0.4506, 0.8844, 0.4457], ["O", 0.4682, 0.3675, 0.4779], ["Y", 0.5906, 0.7507, 0.4468], ["O", 0.0649, 0.7968, 0.2884], ["Ga", 0.1695, 0.9895, 0.8797], ["Ga", 0.2347, 0.1117, 0.3933], ["O", 0.3336, 0.456, 0.1799], ["O", 0.0273, 0.8461, 0.0576], ["Y", 0.4496, 0.9476, 0.2487], ["Y", 0.3208, 0.6012, 0.47], ["O", 0.7047, 0.4038, 0.4257], ["O", 0.9488, 0.9877, 0.5986], ["Y", 0.1613, 0.5093, 0.2198], ["O", 0.0706, 0.4506, 0.5619], ["Ga", 0.8887, 0.6756, 0.3928], ["Ga", 0.8592, 0.8575, 0.5951], ["O", 0.6438, 0.004, 0.312], ["O", 0.4054, 0.7181, 0.0375], ["O", 0.9868, 0.3104, 0.8431], ["O", 0.9932, 0.2115, 0.6156], ["O", 0.1734, 0.3673, 0.7573], ["Y", 0.4402, 0.8775, 0.9391], ["O", 0.8555, 0.733, 0.6958], ["Ga", 0.2038, 0.7621, 0.2062], ["O", 0.2862, 0.6557, 0.286], ["Y", 0.0672, 0.9716, 0.204], ["N", 0.1558, 0.1153, 0.7772], ["O", 0.4297, 0.7154, 0.6014], ["Y", 0.7039, 0.8403, 0.193], ["O", 0.1392, 0.6556, 0.1005], ["O", 0.592, 0.0955, 0.5603], ["O", 0.7654, 0.7117, 0.0719], ["Y", 0.1207, 0.7407, 0.917], ["N", 0.1009, 0.0193, 0.4117], ["Ga", 0.0715, 0.2457, 0.2411], ["O", 0.8164, 0.3186, 0.223], ["O", 0.2642, 0.8683, 0.8909], ["Ga", 0.5859, 0.4797, 0.4796], ["O", 0.1441, 0.6278, 0.7631], ["Ga", 0.894, 0.5135, 0.8719], ["O", 0.5488, 0.024, 0.8627], ["O", 0.7447, 0.5602, 0.8145], ["O", 0.5674, 0.91, 0.0777], ["O", 0.4959, 0.5825, 0.3873], ["O", 0.9615, 0.7823, 0.4907], ["Ga", 0.3636, 0.3367, 0.5906], ["Ga", 0.1418, 0.2545, 0.8644], ["Ga", 0.003, 0.0752, 0.718], ["Ga", 0.4533, 0.6129, 0.9261], ["O", 0.5343, 0.7767, 0.2615], ["Ga", 0.7851, 0.5841, 0.6488], ["O", 0.7689, 0.9159, 0.921], ["N", 0.2485, 0.2292, 0.5203], ["Y", 0.5646, 0.1666, 0.7498], ["O", 0.9756, 0.1305, 0.2117], ["O", 0.9467, 0.6465, 0.9357], ["O", 0.829, 0.1125, 0.419], ["Y", 0.456, 0.6183, 0.1939], ["Ga", 0.2537, 0.1377, 0.0921], ["O", 0.2309, 0.4394, 0.3845], ["O", 0.3954, 0.2309, 0.7024], ["Ga", 0.1024, 0.856, 0.4416], ["O", 0.5471, 0.7337, 0.8406], ["O", 0.8503, 0.9558, 0.1586]]}, "structure_after_r2scan": {"lattice_angstrom": [[11.803, -0.153, -0.228], [-0.153, 11.616, -0.244], [-0.228, -0.244, 11.583]], "sites_fractional": [["O", 0.2308, 0.269, 0.9896], ["O", 0.5106, 0.5164, 0.7967], ["O", 0.9264, 0.4947, 0.716], ["Ga", 0.8898, 0.336, 0.0916], ["O", 0.6438, 0.1391, 0.0914], ["Y", 0.0401, 0.6392, 0.612], ["Ga", 0.6705, 0.0008, 0.0071], ["O", 0.0409, 0.3608, 0.1466], ["Y", 0.3837, 0.3821, 0.0055], ["Y", 0.7615, 0.7455, 0.886], ["Y", 0.8743, 0.4088, 0.3887], ["O", 0.724, 0.889, 0.5399], ["N", 0.3569, 0.0013, 0.6291], ["O", 0.8726, 0.571, 0.5123], ["O", 0.3164, 0.4882, 0.6257], ["Y", 0.3745, 0.31, 0.3044], ["Ga", 0.3354, 0.8457, 0.574], ["Y", 0.6435, 0.4267, 0.9035], ["O", 0.8657, 0.196, 0.0123], ["Y", 0.927, 0.0036, 0.9838], ["O", 0.0355, 0.9029, 0.846], ["Ga", 0.458, 0.0367, 0.5119], ["Ga", 0.1431, 0.3417, 0.4738], ["Ga", 0.5034, 0.1575, 0.0279], ["O", 0.1367, 0.0543, 0.0254], ["O", 0.2734, 0.8954, 0.2092], ["O", 0.3966, 0.1013, 0.3757], ["O", 0.7137, 0.2768, 0.7987], ["Ga", 0.9825, 0.1108, 0.4733], ["O", 0.0209, 0.2666, 0.3871], ["N", 0.2035, 0.7563, 0.5248], ["O", 0.3157, 0.529, 0.9063], ["Ga", 0.0172, 0.365, 0.684], ["O", 0.7524, 0.7316, 0.344], ["N", 0.6388, 0.6012, 0.5865], ["O", 0.8281, 0.4352, 0.9881], ["Y", 0.7786, 0.1303, 0.2295], ["O", 0.8944, 0.0891, 0.8103], ["Ga", 0.8483, 0.2298, 0.8587], ["N", 0.2141, 0.1816, 0.2447], ["O", 0.9491, 0.5704, 0.2876], ["Ga", 0.2452, 0.5113, 0.7649], ["O", 0.5308, 0.5161, 0.0359], ["O", 0.5156, 0.2776, 0.9217], ["O", 0.4288, 0.2503, 0.1391], ["Y", 0.9443, 0.6903, 0.128], ["Ga", 0.2732, 0.1327, 0.6626], ["Ga", 0.536, 0.6393, 0.7018], ["Ga", 0.7048, 0.0304, 0.4707], ["O", 0.3825, 0.0484, 0.0519], ["O", 0.4504, 0.8852, 0.4483], ["O", 0.465, 0.3714, 0.4769], ["Y", 0.5899, 0.754, 0.4517], ["O", 0.0712, 0.7976, 0.2896], ["Ga", 0.1684, 0.9902, 0.8776], ["Ga", 0.2377, 0.1139, 0.3977], ["O", 0.3374, 0.4515, 0.1759], ["O", 0.0114, 0.8533, 0.0717], ["Y", 0.4555, 0.9489, 0.2471], ["Y", 0.3254, 0.5987, 0.4702], ["O", 0.7053, 0.3991, 0.4263], ["O", 0.9582, 0.9859, 0.5933], ["Y", 0.1667, 0.4987, 0.2084], ["O", 0.0607, 0.4481, 0.5515], ["Ga", 0.8823, 0.6715, 0.3923], ["Ga", 0.8653, 0.8573, 0.5982], ["O", 0.6431, 0.0006, 0.3212], ["O", 0.4084, 0.7194, 0.0348], ["O", 0.9849, 0.3166, 0.843], ["O", 0.993, 0.2145, 0.613], ["O", 0.1684, 0.3691, 0.7546], ["Y", 0.4393, 0.8807, 0.9389], ["O", 0.8612, 0.7352, 0.6975], ["Ga", 0.2054, 0.7548, 0.2175], ["O", 0.2877, 0.6476, 0.2882], ["Y", 0.097, 0.9726, 0.2037], ["N", 0.1586, 0.1159, 0.7757], ["O", 0.4359, 0.7179, 0.601], ["Y", 0.6978, 0.8328, 0.197], ["O", 0.1363, 0.6534, 0.1015], ["O", 0.5977, 0.0965, 0.5668], ["O", 0.7699, 0.7177, 0.0689], ["Y", 0.1174, 0.7472, 0.921], ["N", 0.1064, 0.018, 0.4151], ["Ga", 0.0621, 0.2301, 0.2332], ["O", 0.8224, 0.3183, 0.227], ["O", 0.263, 0.8697, 0.885], ["Ga", 0.5891, 0.4793, 0.4756], ["O", 0.1443, 0.6296, 0.7664], ["Ga", 0.8935, 0.5136, 0.8703], ["O", 0.5489, 0.0412, 0.8919], ["O", 0.7476, 0.5606, 0.8119], ["O", 0.5649, 0.9087, 0.0847], ["O", 0.4971, 0.5792, 0.384], ["O", 0.9635, 0.7807, 0.491], ["Ga", 0.3674, 0.3399, 0.5916], ["Ga", 0.137, 0.2593, 0.8626], ["Ga", 0.0069, 0.0843, 0.7117], ["Ga", 0.4597, 0.6138, 0.9247], ["O", 0.5328, 0.7762, 0.2653], ["Ga", 0.7865, 0.5863, 0.6491], ["O", 0.7614, 0.9272, 0.9031], ["N", 0.2471, 0.2322, 0.5245], ["Y", 0.5636, 0.1623, 0.7564], ["O", 0.9686, 0.1054, 0.1973], ["O", 0.9495, 0.6495, 0.9354], ["O", 0.8317, 0.1107, 0.4228], ["Y", 0.4532, 0.6177, 0.1923], ["Ga", 0.2638, 0.1458, 0.0902], ["O", 0.228, 0.4326, 0.3778], ["O", 0.4009, 0.2383, 0.7043], ["Ga", 0.1034, 0.8554, 0.4467], ["O", 0.5522, 0.7358, 0.8424], ["O", 0.7956, 0.9728, 0.1232]]}, "run_times": ["r²SCAN and HSE06 on the channel's crystal in our DFT code (8 atoms): 8 s on 16 vCPUs (Intel Xeon).", "melt, quench and vibrations of the glass with PET-MAD, 6 runs (114 atoms): 1,025 to 2,283 s each on 4 vCPUs (AMD EPYC, Intel Xeon).", "r²SCAN relaxation of the glass in our DFT code, 6 runs (114 atoms): 193 to 865 s each on 16 vCPUs (AMD EPYC, Intel Xeon).", "levels of the glass in our DFT code, once with HSE06 and twice with dielectric-dependent PBE0, 6 runs (114 atoms): 347 to 786 s each on 16 vCPUs (AMD EPYC).", "melt and quench of the insulator on the channel with PET-MAD, 10 runs (289 atoms): 1,306 to 3,503 s each on 16 vCPUs (AMD EPYC).", "r²SCAN relaxation of the stack in our DFT code, 10 runs (385 atoms): 258 to 488 s each on 16 vCPUs (AMD EPYC, Intel Xeon)."]}